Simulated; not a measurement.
{"formula": "Mn2Fe", "space_group": "Cmcm", "property": "magnetic ordering temperature, exchange couplings and magnons", "method": {"name": "r²SCAN linear response, with a classical Monte Carlo", "program": "The DFT code and UppASD 6.0.2"}, "notes": ["The spins are turned slightly, with all the electrons free to relax, and the energy is mapped on E = −Σ J e·e over pairs of unit vectors, so a positive J favours parallel spins.", "The model leaves out anisotropy, which can hold a collinear order against a small gain.", "The Curie–Weiss temperature is much rougher than an ordering temperature, and can have the wrong sign where couplings compete.", "A coupling's neighbours are the number of such pairs that an atom of its first site has, on average.", "An element's sites are numbered as they come in the structure.", "The remaining notes are on the crystal's structure and ground state.", "r²SCAN puts the magnetic metals Cr, Fe and Co too low in energy beside many of their compounds, so one that has been made can seem unstable, most of all where that element is among its competing phases.", "r²SCAN can give a metal moments that are too large, or that the real one lacks, and can choose the wrong order.", "r²SCAN's large moments on Mn made several metals' volumes over 5% too large in our tests."], "caution": "Some of these results are doubtful; see the notes after them.", "structure": {"cell": {"a": 2.682, "b": 13.938, "c": 4.349}, "sites": [["Mn", "4c", 0, 0.0603, 0.25], ["Mn", "4c", 0, 0.388, 0.25], ["Fe", "4c", 0, 0.7309, 0.25]], "relaxed_in": "r²SCAN", "starting_structure": "a calculated one from the Alexandria database"}, "values": {"curie_temperature_K": null, "mean_field_temperature_K": null, "curie_weiss_temperature_K": -385, "model_keeps_the_order": false, "magnon_bandwidth_meV": null, "mean_spins_with_what_they_induce_μB": {"Mn1": 3.78, "Mn2": 3.46, "Fe": 2.78}, "chief_couplings": [{"pair": "Mn2–Fe", "distance_Å": 2.57, "neighbours": 2, "spins": "parallel", "J_meV": 54.2}, {"pair": "Fe–Fe", "distance_Å": 2.61, "neighbours": 4, "spins": "parallel", "J_meV": 48.1}, {"pair": "Fe–Fe", "distance_Å": 2.68, "neighbours": 2, "spins": "parallel", "J_meV": 45.6}, {"pair": "Mn1–Mn2", "distance_Å": 2.65, "neighbours": 4, "spins": "opposed", "J_meV": -0.9}, {"pair": "Mn1–Mn1", "distance_Å": 2.68, "neighbours": 2, "spins": "parallel", "J_meV": -120.6}, {"pair": "Mn1–Mn1", "distance_Å": 5.36, "neighbours": 2, "spins": "parallel", "J_meV": 40.7}, {"pair": "Mn2–Mn2", "distance_Å": 2.68, "neighbours": 2, "spins": "parallel", "J_meV": -81.8}, {"pair": "Mn2–Mn2", "distance_Å": 3.8, "neighbours": 2, "spins": "parallel", "J_meV": 33.0}, {"pair": "Mn1–Fe", "distance_Å": 2.73, "neighbours": 2, "spins": "opposed", "J_meV": 34.6}, {"pair": "Mn1–Fe", "distance_Å": 3.63, "neighbours": 2, "spins": "opposed", "J_meV": 27.1}]}, "ground_state": {"method": "r²SCAN", "program": "dft", "energy_above_hull_meV_per_atom": 100, "magnetic_order": "ferrimagnetic"}, "notes_on_the_results": {"notes": ["In this calculation it is a metal.", "All of one atom's couplings add up to: Mn1 −114, Mn2 +86.2, Fe +333 meV. In such a sum each counts as positive where it favours this order. The model fades them out between 12 and 24 Å, and each sum is of the faded ones, though the chief couplings are given whole. Couplings that aren't listed change these sums markedly. In the model, parallel spins lie 66 meV per spin above this order, with the structure held.", "Cooled in UppASD, the model ends in a spiral or canted state, 140 meV per spin below this order. That gain is 73.7% of the cooled state's energy. In that state the Mn1–Mn1 pairs at 2.68 Å that are parallel in this order have a mean cosine of −0.97, and the Mn2–Mn2 pairs at 2.68 Å that are parallel in this order have a mean cosine of −0.94.", "In a classical Monte Carlo (UppASD) the cooled state orders at 1140 K, against 1790 K in mean field. Since that state isn't the collinear order that was calculated, neither of its temperatures is given as a value. Couplings from small turns may not hold so far from the calculated order, so they suggest only that turning some spins would lower it. In two directions or three the order has next to no stiffness against a slow twist, since its couplings are weak there, or cancel. The Monte Carlo's figure then rests on what little holds the order together, and on the shape of the sample that was simulated, so it isn't given as a value. Whether and where the real crystal orders would also depend on quantum fluctuations and on the anisotropy, which is left out. In a ferrimagnet the Curie–Weiss temperature describes only the susceptibility far above the transition, and says little about the transition itself.", "The response is on a k-mesh of 1,296 points, with a smearing of 0.1 eV.", "A metal's distant couplings converge slowly. In our test on 142 metals of up to 16 atoms, by the force theorem, a k-mesh 1.5 times as fine, with the couplings faded out by 36 Å, changed the mean-field temperature by a median 1%. It changed those stiffnesses and magnon speeds that we would give as values by a median 3%, and one in ten by over 14%, and it reversed the order's stability against small turns in 9 of the metals."]}, "run_times": {"this_property": ["r²SCAN single point (6 atoms, 160 k-points, spin-polarised, light settings): 7 s on 4 vCPUs (AMD EPYC).", "r²SCAN single point with exchange couplings (6 atoms, 1,296 k-points, spin-polarised): 48 min on 8 vCPUs (Intel Xeon).", "UppASD, classical Heisenberg Monte Carlo temperature scan with the model's ground state (6 spins and 12,820 couplings per cell, supercells of some thousands of spins): 30 min on 4 vCPUs (Intel Xeon).", "Together these used 8.4 vCPU-hours."]}}